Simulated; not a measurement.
{"formula": "Ta3W(PO4)6", "space_group": "R3", "property": "band gap", "method": {"name": "HSE06, without phonons or spin–orbit coupling", "program": "dft", "known_error": "In our one test on a magnet of a 4d or 5d metal HSE06's gap was about 2 eV wider than the measured one, and in 44 magnetic insulators of 3d metals it missed by 0.7 eV on average."}, "notes": ["Spin–orbit coupling, which is left out, may change this gap.", "An atomic sphere holds only a third to three quarters of a 4d or 5d ion's spin.", "Coordinates of k are in the reciprocal axes of the conventional cell.", "The remaining notes are on the crystal's structure and ground state.", "The gap in r²SCAN+U may be too narrow, but a U on Mo or W can also open a gap in a crystal that is really a metal.", "The magnetic orders were compared without spin–orbit coupling, which is strong on W, and can change which is lowest.", "r²SCAN+U can choose the wrong magnetic order, or give one to a crystal that really has none."], "caution": "Some of these results are doubtful; see the notes after them.", "structure": {"cell": {"a": 8.679, "c": 22.36}, "sites": [["Ta", "3a", 0, 0, 0], ["Ta", "3a", 0, 0, 0.2151], ["Ta", "3a", 0, 0, 0.4986], ["W", "3a", 0, 0, 0.7143], ["P", "9b", 0.0048, 0.7208, 0.1067], ["P", "9b", 0.0508, 0.3823, 0.2747], ["O", "9b", -0.004, 0.1867, 0.2622], ["O", "9b", 0.0213, 0.1949, 0.5513], ["O", "9b", 0.0509, 0.847, 0.0526], ["O", "9b", 0.0583, 0.8369, 0.7679], ["O", "9b", 0.1715, 0.444, 0.3277], ["O", "9b", 0.1494, 0.6604, 0.8299], ["O", "9b", 0.1762, 0.4576, 0.6185], ["O", "9b", 0.1611, 0.685, 0.1147]], "relaxed_in": "r²SCAN+U (U = 3 eV on W)", "starting_structure": "a guess, made by putting other elements into a known structure and scaling its cell"}, "values": {"band_gap_eV": 1.46, "gap_type": "direct", "valence_top_at": "zone-boundary point k = (0, 0, 1.5)", "conduction_bottom_at": "zone-boundary point k = (0, 0, 1.5)", "least_direct_gap_eV": 1.46, "band_gap_with_spin_orbit_eV": null, "sizes_of_the_largest_moments_within_atomic_spheres_μB": {"W": 1.48}}, "ground_state": {"method": "r²SCAN+U", "program": "dft", "energy_above_hull_meV_per_atom": 0, "band_gap_eV": 1.7, "band_gap_with_spin_orbit_eV": 1.48, "magnetic_order": "ferromagnetic", "kind_of_order_is_decided_in_this_method": false}, "notes_on_the_results": {"notes": ["Both edges belong to the majority spin.", "HSE06 can hold up moments and open a false gap in a compound of a 4d or 5d metal that is really a metal, as many ruthenates and molybdates are.", "HSE06 with spin–orbit coupling isn't set up here for magnets. The change that the coupling makes in r²SCAN+U would leave a gap of 1.24 eV, but what it does to this partly filled shell there needn't hold in HSE06.", "The remaining notes are on the crystal's structure and ground state.", "The magnetic order is undecided, since the lowest states are too close to rank with confidence. The spins lie 8.7 Å or more apart and hardly couple, so they would be paramagnetic at all but the lowest temperatures."]}, "run_times": {"this_property": ["HSE06 single point with band energies (34 atoms, 16 k-points, bands at 4 k-points, spin-polarised): 99 s on 16 vCPUs (AMD EPYC).", "PBEsol+U single point (34 atoms, 9 k-points, spin-polarised): 19 s on 4 vCPUs (AMD EPYC).", "HSE06 single point (34 atoms, 16 k-points, spin-polarised): 55 s on 16 vCPUs (AMD EPYC).", "Together these used 42 vCPU-minutes."]}}